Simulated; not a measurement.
{"formula": "Ca5AgO6", "space_group": "C2/m", "property": "effective masses", "method": {"name": "r²SCAN without spin–orbit coupling or phonons, as the bare bands' conductivity masses, averaged over each edge's carriers at 300 K", "program": "The DFT code and BoltzTraP2 26.3.1", "known_error": "We have no test on magnets or on bands as narrow as its electrons', whose masses depend strongly on the functional, and whose real carriers often hop as small polarons."}, "notes": ["A carrier's mass is the harmonic mean over directions.", "The distance to the next band is the least at one k-point, among the states within 0.1 eV of the edge.", "The moments are held in their order, which a real crystal may have lost at 300 K. Another order, even of nearly the same energy, can halve or double a heavy mass.", "Values are capped at 50 mₑ. A heavier mass is only rough, and the interpolation's noise can make it far too light.", "The remaining notes are on the crystal's structure and ground state.", "r²SCAN can choose the wrong magnetic order, or give one to a crystal that really has none."], "caution": "Some of these results are doubtful; see the notes after them.", "structure": {"cell": {"a": 5.944, "b": 9.978, "c": 5.945, "beta": 112.01}, "sites": [["Ag", "2a", 0, 0, 0], ["Ca", "2d", 0, 0.5, 0.5], ["Ca", "4g", 0, 0.3359, 0], ["Ca", "4h", 0, 0.1619, 0.5], ["O", "4i", 0.2662, 0, 0.7306], ["O", "8j", 0.2445, 0.1669, 0.2465]], "relaxed_in": "r²SCAN", "starting_structure": "a calculated one from the Alexandria database"}, "values": {"electron_mass_mₑ": "over 50", "electron_masses_by_direction_mₑ": {"along b": 49, "at 9° from [101]": "over 50", "at 9° from [10−1]": "over 50"}, "electron_density_of_states_mass_mₑ": 22, "effective_density_of_conduction_states_at_300_K_per_cm3": 2.7e+21, "distance_to_the_next_conduction_band_of_its_spin_eV": 3.12, "hole_mass_mₑ": 2.3, "hole_masses_by_direction_mₑ": {"along [10−1]": 0.84, "along [101]": 19, "along b": 28}, "hole_density_of_states_mass_mₑ": 8.1, "effective_density_of_valence_states_at_300_K_per_cm3": 5.8e+20, "distance_to_the_next_valence_band_of_its_spin_eV": 0.15}, "ground_state": {"method": "r²SCAN", "program": "dft", "energy_above_hull_meV_per_atom": 40, "magnetic_order": "antiferromagnetic"}, "notes_on_the_results": {"notes": ["Electrons: 49.1 mₑ along b, 58 at 9° from [101] and 290 at 9° from [10−1], with a harmonic mean of 73. Their density-of-states mass, with all bands and valleys, is 22.5 mₑ. At the edge's own wavevector, the next band of its spin lies 4.21 eV higher. Among the states within 0.1 eV of the edge, that vertical distance falls to about 3.12 eV.", "The gap of these bands, 0.62 eV, is well under HSE06's, 1.65, so their edges may be other states than the real ones, or have other shapes.", "The magnetic cell is twice as large as the crystal's primitive cell. That folds the bands, so the next band can be the same one, brought from another wavevector.", "The remaining notes are on the crystal's structure and ground state.", "Without a U, the gap in r²SCAN of a compound with moments on an open d shell can be several times too narrow."]}, "run_times": {"this_property": ["r²SCAN single point with band energies, 6 runs (24 atoms, 147 k-points, spin-polarised): from 17 s (bands at 1 k-point) to 95 s (bands at 320 k-points) on 16 vCPUs (AMD EPYC), summing to 6.0 min.", "BoltzTraP2, band interpolation and Boltzmann transport (24 atoms, 8 bands, 573 irreducible k-points): 6 s on 4 vCPUs (Intel Xeon).", "Together these used 97 vCPU-minutes."]}}